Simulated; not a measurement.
{"compound": "Hf2(C5H12N3)6Cl2", "formula": "C30H72Cl2Hf2N18", "g_per_mol": 1112.9, "ligands_with_charges_guessed_from_their_bond_lengths": {"C5H12N3": "CN(C)C(=[N-])N(C)C, bound 4 by 1 N, 2 by 1 N to 2 metal atoms", "Cl": "[Cl-], bound by 1 Cl"}, "crystal": "The start is a measured structure (at 104 K, Milanov et al., 2006, doi:10.1021/ic061056i; COD 4350519). As it's used here, it's in P-1 and is made of molecules, with 1 C30H72Cl2Hf2N18 in a primitive cell.", "method": "Plane-wave PAW DFT in VASP 6.6.1, at 520 eV, without spin–orbit coupling. rev-vdW-DF2 relaxed the crystal, with its cell and in its starting symmetry unless a mode at Γ proved clearly unstable, and the free molecule. r²SCAN-D4, r²SCAN+rVV10 and, in all but the dearest crystals, PBE0-D4 are single points on those structures. The compound is taken to stay this crystal and to evaporate whole: melting, other crystal forms, the loss of a ligand and decomposition weren't calculated, so a value doesn't show that it can be sublimed. Each molecule is in a cube that keeps it over 9 Å from its images, with a dipole correction. The crystal's k-mesh is 2×2×2 for its energies, in a primitive cell of 10.3×11.2×12.1 Å, and repeats over at least 10.5 Å for its relaxation. PBE0's exact exchange is cut off at 7 Å in both phases. No other size of molecule was tried in the vapour. Its vibrations weren't calculated, so it has no vapour pressure, and the crystal's stability is untested.", "known_errors": ["In a check against measurements, rev-vdW-DF2 met our marks for enthalpies and temperatures, but missed our mark for changes between like compounds. They're mostly halides, carbonyls, cyclopentadienyls and β-diketonates, with no amide or alkoxide. Some vibrations, single points and gases' shapes were redone after its first scores.", "On 69 measured crystals the enthalpy's mean error was 13% in rev-vdW-DF2, 13% in r²SCAN-D4, 19% in r²SCAN+rVV10 and 11% in PBE0-D4, with biases of +8%, +3%, +17% and +3%. Part of that is the measurements', as two of one compound differ by 13% on average, in the 39 that have several. In rev-vdW-DF2 the change between 92 like pairs was off by 14 kJ/mol (81% of its mean size), with the right sign in 40 of the 53 changes of 10 kJ/mol or more.", "On 29, the kelvins at which a measured pressure is reached were off by 8%, 12%, 8% and 12%, in that order of methods, and the pressures by a mean 1.0, 1.6, 1.0 and 1.7 powers of ten. For the 16 metal-organics, hypothetical packings included, log10 of the calculated pressure over the measured one averaged +1.2, +1.9, +0.1 and +2.4, and 9 M(acac)3's entropies of sublimation were 12 to 20% too high, which r²SCAN+rVV10's high enthalpies offset.", "Hypothetical packings were off by 24% in 25 enthalpies and 15% in 6 temperatures, in rev-vdW-DF2. The worst temperature, ZrBr4's, was off by -44%.", "A second DFT program, our DFT code, repeated 44 early crystals' static energies on the same structures. It differed by a mean 1.5% in r²SCAN+rVV10, but was always lower in rev-vdW-DF2: by 4 to 7% for compounds with carbon, and by up to 18% for halides.", "In small crystals, 680 eV (six tested) or finer grids (five) moved the static energies by 0.6% at most. Another 3 Å on the least vacuum and the mesh's least repeat (eleven) moved them by up to 0.3%, or 2% in SbI3. A larger cell for the vibrations moved six crystals' entropies by up to 1.6%, and their lowest optical modes by up to 7%, but in 39 whose first cell had forces of over 0.04 eV/Å it moved the entropy by up to 6%, and in 17 of those a low mode by 10 to 58%. ", "For a random 30 early molecules of over 35 atoms, a longer search of the gas's shapes, from another seed, gained at most 0.6 kJ/mol (0.3% of the static energy). "], "spin": {"net_unpaired_electrons": "0", "about": "No other spin of the crystal's own molecule was calculated. The monomer's spin was chosen separately."}, "sublimation": [{"change": "Hf2(C5H12N3)6Cl2, crystal → Hf2(C5H12N3)6Cl2, gas", "static_energy_kJ_per_mol": {"rev-vdW-DF2": 252.4, "r²SCAN-D4": 221.1, "r²SCAN+rVV10": 262.5, "PBE0-D4": 206.0, "range": "56.5 kJ/mol, 24% of their mean size"}, "enthalpy_at_298_K_kJ_per_mol_guessed_as_2RT_less": {"rev-vdW-DF2": 247.4, "r²SCAN-D4": 216.1, "r²SCAN+rVV10": 257.6, "PBE0-D4": 201.1, "range": "56.5 kJ/mol, 25% of their mean size"}}, {"change": "1/2 Hf2(C5H12N3)6Cl2, crystal → HfC15ClH36N9 (the monomer), gas", "static_energy_kJ_per_mol": {"rev-vdW-DF2": 210.0, "r²SCAN-D4": 190.9, "r²SCAN+rVV10": 221.8, "PBE0-D4": 177.0, "range": "44.8 kJ/mol, 22% of their mean size"}, "enthalpy_at_298_K_kJ_per_mol_guessed_as_2RT_less": {"rev-vdW-DF2": 205.0, "r²SCAN-D4": 185.9, "r²SCAN+rVV10": 216.9, "PBE0-D4": 172.0, "range": "44.9 kJ/mol, 23% of their mean size"}}], "parts_of_the_first_static_energy_kJ_per_mol": {"parting_the_rigid_molecules_in_rev-vdW-DF2": 264.4, "their_relaxing_in_the_gas_in_rev-vdW-DF2": -12.0, "the_D4_term_of_r²SCAN-D4": 139.1, "the_D4_term_of_PBE0-D4": 218.8}, "in_rev-vdW-DF2": {"mean_bonds_Å": {"measured": {"Hf–Cl": 2.522, "Hf–N": 2.076, "Hf to Hf (bridged, and perhaps no bond)": 3.364}, "relaxed_crystal": {"Hf–Cl": 2.536, "Hf–N": 2.08, "Hf to Hf (bridged, and perhaps no bond)": 3.359}, "gas": {"Hf–Cl": 2.509, "Hf–N": 2.082, "Hf to Hf (bridged, and perhaps no bond)": 3.386}}, "crystal": {"density_g_per_cm3": 1.639, "short_contacts_between_molecules_Å": {"Cl···H": 2.61, "N···H": 2.67, "H···H": 2.24}, "space_group": "P-1", "hall_symbol": "-P 1", "cell_Å_and_degrees": [10.309, 11.197, 12.109, 100.129, 113.266, 109.854], "fractional_sites": "Hf 0.5233 0.8611 0.5140; Cl 0.7665 0.8317 0.5422; N 0.3758 0.6999 0.3483; N 0.5569 0.8381 0.6819; N 0.3389 0.5794 0.1481; N 0.1597 0.4819 0.2172; N 0.6193 0.8782 0.8990; N 0.4991 0.6543 0.7550; N 0.1641 0.8308 0.5451; N 0.0826 0.8290 0.3364; N 0.3556 0.9407 0.4887; C 0.2969 0.5940 0.2456; C 0.5586 0.7933 0.7723; C 0.2063 0.8699 0.4580; C 0.2165 0.5304 0.0140; C 0.4877 0.6860 0.1754; C 0.1315 0.3427 0.1624; C 0.0859 0.4976 0.2950; C 0.7066 0.8485 0.0095; C 0.6695 0.0226 0.9255; C 0.3882 0.5980 0.7999; C 0.4614 0.5626 0.6334; C 0.0323 0.7024 0.5124; C 0.2657 0.9063 0.6821; C 0.1157 0.8399 0.2315; C 0.9327 0.8285 0.3149; H 0.1003 0.4645 0.9997; H 0.2084 0.6171 0.9840; H 0.2441 0.4729 0.9499; H 0.4758 0.7779 0.1610; H 0.5250 0.6480 0.1086; H 0.5791 0.7161 0.2754; H 0.2181 0.3431 0.1313; H 0.0105 0.2810 0.0795; H 0.1450 0.2936 0.2354; H 0.1438 0.4854 0.3881; H 0.0910 0.5991 0.3143; H 0.9610 0.4194 0.2413; H 0.6768 0.8734 0.0857; H 0.8361 0.9102 0.0508; H 0.6793 0.7406 0.9813; H 0.7983 0.0784 0.9605; H 0.6456 0.0651 0.0009; H 0.6061 0.0384 0.8369; H 0.4066 0.6768 0.8805; H 0.4027 0.5144 0.8312; H 0.2641 0.5563 0.7215; H 0.3541 0.5525 0.5516; H 0.4411 0.4614 0.6391; H 0.5599 0.6015 0.6135; H 0.0797 0.6398 0.5611; H 0.9508 0.7187 0.5439; H 0.9658 0.6463 0.4084; H 0.3573 0.0036 0.6978; H 0.1928 0.9244 0.7235; H 0.3238 0.8498 0.7314; H 0.2147 0.8165 0.2439; H 0.0089 0.7660 0.1403; H 0.1462 0.9433 0.2274; H 0.9276 0.8494 0.4046; H 0.9219 0.9096 0.2770; H 0.8314 0.7297 0.2442"}, "gas": {"Hf2(C5H12N3)6Cl2": {"search": "The learned potential OrbMol-v2 relaxed 56 shaken starts, with any groups turned, and no other isomer tried. DFT relaxed the shape that it has in the crystal's start, and the potential's lowest. The first ended lower, by 1.0 kJ/mol.", "ligand_atoms_at_bonding_distance": "Hf has 1 Cl and 4 N (×2)", "dipole_D": 0.0, "structure_Å": "Hf -0.050 0.304 -1.665; Hf 0.050 -0.304 1.665; Cl -0.424 -1.459 -3.410; Cl 0.424 1.459 3.410; N 1.752 0.832 -2.387; N -1.655 1.338 -2.266; N -1.752 -0.832 2.387; N 1.655 -1.338 2.266; N 3.740 0.086 -3.426; N 3.269 2.379 -3.348; N -3.820 2.234 -2.493; N -2.201 2.718 -4.123; N -3.740 -0.086 3.426; N -3.269 -2.379 3.348; N 3.820 -2.234 2.493; N 2.201 -2.718 4.123; N -0.065 3.611 0.293; N 2.041 2.767 0.808; N 0.065 -3.611 -0.293; N -2.041 -2.767 -0.808; N 0.299 1.285 0.216; N -0.299 -1.285 -0.216; C 2.839 1.078 -3.012; C -2.500 2.045 -2.911; C -2.839 -1.078 3.012; C 2.500 -2.045 2.911; C 0.743 2.506 0.435; C -0.743 -2.506 -0.435; C 5.174 0.275 -3.249; C 3.314 -1.294 -3.273; C 3.707 2.656 -4.711; C 2.547 3.477 -2.736; C -4.908 2.510 -3.415; C -4.235 1.703 -1.210; C -2.342 4.171 -4.120; C -0.986 2.272 -4.790; C -5.174 -0.275 3.249; C -3.314 1.294 3.273; C -3.707 -2.656 4.711; C -2.547 -3.477 2.736; C 4.235 -1.703 1.210; C 4.908 -2.510 3.415; C 2.342 -4.171 4.120; C 0.986 -2.272 4.790; C 0.406 4.914 -0.142; C -1.508 3.474 0.343; C 3.024 1.696 0.723; C 2.370 3.795 1.792; C -0.406 -4.914 0.142; C 1.508 -3.474 -0.343; C -3.024 -1.696 -0.723; C -2.370 -3.795 -1.792; H 5.415 1.342 -3.187; H 5.517 -0.213 -2.313; H 5.733 -0.173 -4.087; H 3.464 -1.655 -2.233; H 3.915 -1.927 -3.946; H 2.252 -1.394 -3.524; H 4.098 1.745 -5.177; H 4.495 3.429 -4.717; H 2.862 3.023 -5.329; H 1.571 3.673 -3.225; H 2.360 3.248 -1.681; H 3.162 4.389 -2.811; H -5.460 3.425 -3.131; H -5.628 1.670 -3.410; H -4.516 2.626 -4.431; H -4.822 0.772 -1.333; H -4.869 2.437 -0.681; H -3.346 1.473 -0.613; H -3.226 4.477 -3.549; H -2.442 4.544 -5.152; H -1.451 4.659 -3.665; H -0.069 2.610 -4.267; H -0.982 2.680 -5.813; H -0.963 1.176 -4.833; H -5.415 -1.342 3.187; H -5.517 0.213 2.313; H -5.733 0.173 4.087; H -3.464 1.655 2.233; H -3.915 1.927 3.946; H -2.252 1.394 3.524; H -4.098 -1.745 5.177; H -4.495 -3.429 4.717; H -2.862 -3.023 5.329; H -1.571 -3.673 3.225; H -2.360 -3.248 1.681; H -3.162 -4.389 2.811; H 4.822 -0.772 1.333; H 4.869 -2.437 0.681; H 3.346 -1.473 0.613; H 5.460 -3.425 3.131; H 5.628 -1.670 3.410; H 4.516 -2.626 4.431; H 3.226 -4.477 3.549; H 2.442 -4.544 5.152; H 1.451 -4.659 3.665; H 0.069 -2.610 4.267; H 0.982 -2.680 5.813; H 0.963 -1.176 4.833; H -0.129 5.200 -1.068; H 0.215 5.696 0.615; H 1.478 4.884 -0.359; H -1.760 2.497 0.769; H -1.925 4.272 0.983; H -1.956 3.549 -0.663; H 2.809 1.065 -0.149; H 4.023 2.148 0.608; H 3.011 1.071 1.635; H 1.465 4.322 2.112; H 2.799 3.307 2.683; H 3.101 4.520 1.393; H 0.129 -5.200 1.068; H -0.215 -5.696 -0.615; H -1.478 -4.884 0.359; H 1.760 -2.497 -0.769; H 1.925 -4.272 -0.983; H 1.956 -3.549 0.663; H -2.809 -1.065 0.149; H -4.023 -2.148 -0.608; H -3.011 -1.071 -1.635; H -1.465 -4.322 -2.112; H -2.799 -3.307 -2.683; H -3.101 -4.520 -1.393"}, "HfC15ClH36N9 (the monomer)": {"search": "The learned potential OrbMol-v2 relaxed 48 shaken starts, with its groups turned and its ligands swung about the metal. DFT relaxed the shape that it has in the crystal's start, and the potential's lowest. The first ended lower, by 0.5 kJ/mol. The potential then pulled loose donor atoms onto the metal, and searched again if that helped. DFT relaxed the result, which gained under 0.3 kJ/mol, if anything.", "net_unpaired_electrons": 0, "ligand_atoms_at_bonding_distance": "Hf has 1 Cl and 3 N", "dipole_D": 6.08, "structure_Å": "Hf 0.447 -0.590 0.016; Cl 1.889 -2.532 0.084; N -0.577 -0.435 1.699; N 1.517 1.055 -0.222; N -0.831 -0.739 -1.485; N -0.959 -0.736 4.000; N -2.584 0.328 2.673; N 3.382 2.313 -0.906; N 1.589 3.377 0.183; N -2.161 0.452 -3.027; N -2.160 -1.900 -3.039; C -1.326 -0.291 2.728; C 2.127 2.179 -0.310; C -1.665 -0.731 -2.457; C -1.930 -1.416 4.851; C 0.397 -1.244 4.138; C -2.951 1.316 3.682; C -3.092 0.638 1.348; C 4.405 3.151 -0.290; C 3.914 1.130 -1.565; C 1.636 4.585 -0.634; C 0.381 3.262 0.981; C -3.590 0.584 -3.289; C -1.537 1.688 -2.586; C -1.795 -3.149 -2.388; C -2.283 -2.008 -4.489; H -2.950 -1.163 4.543; H -1.808 -2.514 4.772; H -1.792 -1.132 5.908; H 0.514 -2.249 3.689; H 0.642 -1.299 5.210; H 1.101 -0.569 3.637; H -2.390 1.145 4.607; H -4.031 1.265 3.902; H -2.722 2.341 3.325; H -2.611 1.540 0.917; H -2.899 -0.199 0.666; H -4.176 0.818 1.420; H 4.989 3.686 -1.058; H 5.105 2.531 0.303; H 3.945 3.883 0.382; H 4.281 0.379 -0.840; H 4.747 1.437 -2.216; H 3.132 0.657 -2.171; H 2.456 4.527 -1.357; H 1.777 5.478 -0.003; H 0.689 4.709 -1.196; H -0.520 3.104 0.353; H 0.249 4.192 1.555; H 0.462 2.410 1.667; H -4.097 1.083 -2.438; H -3.766 1.192 -4.192; H -4.047 -0.401 -3.427; H -0.450 1.560 -2.527; H -1.781 2.483 -3.309; H -1.894 2.001 -1.584; H -1.919 -3.055 -1.303; H -2.456 -3.945 -2.765; H -0.743 -3.430 -2.585; H -2.320 -1.012 -4.943; H -1.411 -2.546 -4.911; H -3.194 -2.564 -4.765"}}}, "run_times": ["r²SCAN single point on a molecule, to choose its spin, in VASP (124 atoms): 246 s on 32 vCPUs (AMD EPYC).", "rev-vdW-DF2 relaxation of a crystal and its cell in VASP (124 atoms): 770 s on 16 vCPUs (AMD EPYC).", "single points on a crystal, up to r²SCAN+rVV10, in VASP (124 atoms): 746 s on 16 vCPUs (AMD EPYC).", "single points on a crystal, up to PBE0, in VASP (124 atoms): 4,900 s on 32 vCPUs (AMD EPYC).", "rev-vdW-DF2 single point on a molecule in its crystal's shape, in VASP (124 atoms): 369 s on 32 vCPUs (Intel Xeon).", "a search of a molecule's shapes, with the learned potential OrbMol-v2, 4 runs (62 to 124 atoms): 245 to 1,023 s each on 8 vCPUs (AMD EPYC, Intel Xeon).", "rev-vdW-DF2 relaxation of a molecule in VASP, 2 runs (124 atoms): 3,927 to 5,321 s each on 32 vCPUs (AMD EPYC).", "single points on a molecule, up to r²SCAN+rVV10, in VASP (124 atoms): 862 s on 32 vCPUs (AMD EPYC).", "single points on a molecule, up to PBE0, in VASP (124 atoms): 1,190 s on 32 vCPUs (AMD EPYC).", "r²SCAN single point on a molecule, to choose its spin, in VASP (62 atoms): 75 s on 16 vCPUs (AMD EPYC).", "rev-vdW-DF2 relaxation of a molecule in VASP, 3 runs (62 atoms): 1,335 to 2,961 s each on 16 vCPUs (AMD EPYC, Intel Xeon).", "single points on a molecule, up to r²SCAN+rVV10, in VASP (62 atoms): 681 s on 16 vCPUs (AMD EPYC).", "single points on a molecule, up to PBE0, in VASP (62 atoms): 1,100 s on 16 vCPUs (AMD EPYC)."]}